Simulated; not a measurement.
{"formula": "C8H5KO4", "space_group": "Pca2_1", "property": "effective masses", "method": {"name": "r²SCAN+rVV10 without spin–orbit coupling or phonons, as the bare bands' conductivity masses, averaged over each edge's carriers at 300 K", "program": "The DFT code and BoltzTraP2 26.3.1"}, "notes": ["The layers lie in the ac plane.", "A carrier's mass is the harmonic mean over directions.", "The distance to the next band is the least at one k-point, among the states within 0.1 eV of the edge.", "A density-of-states mass gives the effective density of states at 300 K, and can lie under the conductivity mass where a band isn't parabolic.", "Values are capped at 50 mₑ. A heavier mass is only rough, and the interpolation's noise can make it far too light.", "Coordinates of k are in the reciprocal axes of the conventional cell.", "The remaining notes are on the crystal's structure and ground state.", "The gap in r²SCAN+rVV10 is typically 20 to 30% too narrow, by our tests."], "caution": "Some of these results are doubtful; see the notes after them.", "structure": {"cell": {"a": 9.493, "b": 13.056, "c": 6.332}, "sites": [["K", "4a", 0.095, 0.0368, 0.0106], ["H", "4a", 0.0496, 0.5325, 0.1375], ["H", "4a", 0.1194, 0.7829, 0.2048], ["H", "4a", 0.1501, 0.5888, 0.5888], ["H", "4a", 0.2602, 0.4763, 0.3397], ["H", "4a", 0.2697, 0.3029, 0.492], ["C", "4a", 0.0534, 0.4565, 0.2065], ["C", "4a", 0.063, 0.2611, 0.387], ["C", "4a", 0.056, 0.7076, 0.7733], ["C", "4a", 0.059, 0.6104, 0.6815], ["C", "4a", 0.0712, 0.1589, 0.4957], ["C", "4a", 0.1711, 0.4252, 0.3204], ["C", "4a", 0.1767, 0.3276, 0.4071], ["C", "4a", 0.177, 0.7788, 0.7469], ["O", "4a", -0.0016, 0.8527, 0.1657], ["O", "4a", 0.1481, 0.0917, 0.4165], ["O", "4a", 0.1621, 0.8723, 0.7435], ["O", "4a", 0.2013, 0.7317, 0.2284]], "relaxed_in": "r²SCAN+rVV10", "starting_structure": "a measured one from the Crystallography Open Database"}, "values": {"electron_mass_mₑ": 5.6, "electron_masses_by_direction_mₑ": {"along a": 2.5, "along c": 7.8, "along b": "over 50"}, "electron_mass_within_layers_mₑ": 3.8, "electron_density_of_states_mass_mₑ": 8.8, "effective_density_of_conduction_states_at_300_K_per_cm3": 6.6e+20, "conduction_bottom_at": "near k = (0.38, 0.38, 0.02)", "distance_to_the_next_conduction_band_eV": 0.0, "hole_mass_mₑ": 15, "hole_masses_by_direction_mₑ": {"along c": 8.4, "along a": 16, "along b": "over 50"}, "hole_mass_within_layers_mₑ": 11, "hole_density_of_states_mass_mₑ": 8.8, "effective_density_of_valence_states_at_300_K_per_cm3": 6.6e+20, "valence_top_at": "Γ", "distance_to_the_next_valence_band_eV": 0.0}, "ground_state": {"method": "r²SCAN+rVV10", "program": "dft", "energy_above_hull_meV_per_atom": 163, "magnetic_order": "none"}, "notes_on_the_results": {"notes": ["Electrons, whose edge lies at a point near k = (0.38, 0.38, 0.02): 2.50 mₑ along a, 7.77 along c and 130 along b, with a harmonic mean of 5.59. Within the layers the mass runs from 2.50 mₑ along a to 7.77 along c, with a harmonic mean of 3.78. Their density-of-states mass, with all bands and valleys, is 8.81 mₑ. At the edge's own wavevector, the next band lies 0.06 eV higher. Among the states within 0.1 eV of the edge, that vertical distance falls to zero.", "Holes, whose edge lies at Γ: 8.42 mₑ along c, 15.7 along a and 50 along b, with a harmonic mean of 14.8. Within the layers the mass runs from 8.42 mₑ along c to 15.7 along a, with a harmonic mean of 11.0. Their density-of-states mass, with all bands and valleys, is 8.84 mₑ. At the edge's own wavevector, the next band lies 0.09 eV lower. Among the states within 0.1 eV of the edge, that vertical distance falls to zero."], "on_the_method": {"known_error": "We have no test on bands as narrow as its electrons' and holes', whose masses depend strongly on the functional, and whose real carriers often hop as small polarons."}}, "run_times": {"this_property": ["r²SCAN+rVV10 single point with band energies, 7 runs (72 atoms, 12 k-points): from 11 s (bands at 1 k-point) to 4.4 min (bands at 320 k-points) on 16 vCPUs (AMD EPYC), summing to 16 min.", "BoltzTraP2, band interpolation and Boltzmann transport (72 atoms, 10 bands, 426 irreducible k-points): 8 s on 4 vCPUs (AMD EPYC).", "Together these used 4.4 vCPU-hours."]}}